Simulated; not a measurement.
{"formula": "Li2AgBiI6", "space_group": "R3", "property": "relaxed structure and formation energy", "method": {"name": "r²SCAN+rVV10", "program": "dft"}, "notes": ["A learned potential took the relaxation's first steps, and DFT finished it. No distortion of lower symmetry was looked for, except any that an order of spins or orbitals brings, so the crystal may be unstable against one.", "The values with spin–orbit coupling rest on a further run, with no atom moved. All the others leave it out. In our tests on four compounds of Pb, formation energies lay 0.12 eV per atom below measured enthalpies on average without the coupling, and 0.03 below with it.", "The hull is built from a list of measured and predicted phases of these elements, in the same method. Most of those were relaxed by a learned potential and then loosely by DFT, which in a few left the potential's cell as it was.", "In our tests the cohesive energies of 22 transition metals missed by 0.4 eV per atom on average, and a compound carries its elements' errors in proportion.", "Without spin–orbit coupling, which lowers free atoms of Tl, Pb, Bi and Po, the cohesive energy is too high.", "A label such as Li1 counts that element's sites, in the structure's order.", "The formation energy is relative to bcc Li, fcc Ag, rhombohedral Bi and solid I₂.", "Our list of phases has no other structure of this formula, so none was compared.", "r²SCAN+rVV10 puts Cu's and Ag's filled d levels too high, so such a compound's gap is typically 1 to 2 eV too narrow, and can close.", "With spin–orbit coupling a gap in r²SCAN+rVV10 is usually too narrow, so it needn't be nearer the real one than the gap without."], "structure": {"cell": {"a": 7.495, "c": 20.715}, "sites": [["Li", "3a", 0, 0, 0], ["Li", "3a", 0, 0, 0.494], ["Ag", "3a", 0, 0, 0.1885], ["Bi", "3a", 0, 0, 0.6785], ["I", "9b", 0.01, 0.3194, 0.089], ["I", "9b", 0.0024, 0.6507, 0.2522]], "relaxed_in": "r²SCAN+rVV10", "before_relaxation": {"source": "a calculated one from the Alexandria database", "space_group": "R3", "cell": {"a": 7.618, "c": 20.966}, "sites": [["Li", "3a", 0, 0, 0], ["Li", "3a", 0, 0, 0.4926], ["Ag", "3a", 0, 0, 0.1919], ["Bi", "3a", 0, 0, 0.6782], ["I", "9b", 0.0059, 0.3144, 0.0879], ["I", "9b", 0.0068, 0.6508, 0.251]]}}, "values": {"formation_energy_eV_per_atom": -0.783, "energy_above_hull_meV_per_atom": 28, "cohesive_energy_eV_per_atom": 2.55, "band_gap_eV": 2.38, "gap_is_direct": false, "least_direct_gap_eV": 2.62, "density_g_per_cm3": 5.4, "volume_Å3_per_atom": 33.59, "magnetic_order": "none", "formation_energy_with_spin_orbit_eV_per_atom": -0.743, "band_gap_with_spin_orbit_eV": 1.57, "least_direct_gap_with_spin_orbit_eV": 1.69, "dimensions_of_bonding": 3, "is_polar": true, "nearest_neighbours_Å": {"Li–I": 2.92, "Ag–I": 2.94, "Bi–I": 3.08}, "neighbours": {"Li1": "6 I (3 at 2.97 and 3 at 2.99 Å) [LiI₆ octahedron, angles 86 to 92°]", "Li2": "6 I (3 at 2.92 and 3 at 3.08 Å) [LiI₆ octahedron, angles 86 to 97°]", "Ag": "6 I (3 at 2.94 and 3 at 3.13 Å) [AgI₆ octahedron, angles 81 to 101°]", "Bi": "6 I (3 at 3.08 and 3 at 3.10 Å) [BiI₆ octahedron, angles 85 to 95°]", "I1": "2 Li at 2.92 and 2.99 Å, 1 Bi at 3.08 Å and 1 Ag at 3.13 Å", "I2": "1 Ag at 2.94 Å, 2 Li at 2.97 and 3.08 Å and 1 Bi at 3.10 Å"}, "shortest_distances_of_other_pairs_Å": {"Li–Bi": 3.82, "Li–Ag": 3.91}, "lowest_mixture_of_other_formulas": [{"formula": "LiBiI4", "space_group": "P2/c", "share_of_atoms": 0.6, "formation_energy_eV_per_atom": -0.807, "structure_is_from": "our own calculations"}, {"formula": "AgI", "space_group": "P6_3mc", "share_of_atoms": 0.2, "formation_energy_eV_per_atom": -0.269, "structure_is_from": "the Materials Project"}, {"formula": "LiI", "space_group": "Fm-3m", "share_of_atoms": 0.2, "formation_energy_eV_per_atom": -1.365, "structure_is_from": "the Materials Project"}], "energy_above_that_mixture_meV_per_atom": 28}, "notes_on_the_results": {"notes": ["Through its 6 I, Li1 shares a face with 1 Ag, edges with 3 Bi, and corners with 6 Li (Li–I–Li 135 to 136°) and 3 Ag. Through its 6 I, Li2 shares a face with 1 Bi, edges with 3 Ag, and corners with 6 Li (Li–I–Li 135 to 136°) and 3 Bi. Through its 6 I, Ag shares a face with 1 Li, edges with 3 Li, and corners with 3 Li and 6 Bi. Through its 6 I, Bi shares a face with 1 Li, edges with 3 Li, and corners with 3 Li and 6 Ag.", "No moments survive from a start with parallel spins.", "The band gap is indirect, from the zone-boundary point k = (0, 0.5, 1) to the zone-boundary point k = (0.5, 0, 0.5). The least direct gap lies at a point near k = (0.32, 0.13, 0.35). Here k is in the reciprocal axes of the conventional cell."], "on_the_method": {"known_error": "On compounds with a large volume per atom in our tests, it missed measured formation enthalpies by 0.06 eV per atom and volumes by 1.7% on average. Its competing phases and elements may have used any of our builds. Put on one zero, their energies agreed within 0.13 meV per atom in nine of ten, but about one magnetic run in fifty ended in another state."}}, "run_times": {"relaxation_and_ground_state": ["The learned potential PET-MAD, first guess at the structure, which DFT may not use (10 atoms): 13 s on 4 vCPUs (AMD EPYC).", "r²SCAN+rVV10 single point, 3 runs (10 atoms): from 11 s (25 k-points) to 41 s (5×5×5 k-mesh) on 4 vCPUs (Intel Xeon), summing to 72 s.", "r²SCAN+rVV10 relaxation (10 atoms, 3×3×3 k-mesh, 5 steps): 21 s on 4 vCPUs (Intel Xeon).", "r²SCAN+rVV10 single point with band energies, 2 runs (10 atoms, 3×3×3 k-mesh): 11 s (bands at 52 k-points) and 16 s (bands at 60 k-points) on 16 vCPUs (Intel Xeon).", "r²SCAN+rVV10+SOC single point with band energies, 2 runs (10 atoms, 25 k-points): 7 s (bands at 10 k-points) and 26 s (with a search for the band edges over many further k-points) on 16 vCPUs.", "Together these used 23 vCPU-minutes."]}}